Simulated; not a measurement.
{"formula": "MnCrNbTe4", "space_group": "Cm", "property": "plasma frequency and Fermi velocity", "method": {"name": "r²SCAN", "program": "The DFT code and BoltzTraP2 26.3.1", "known_error": "In our tests on 28 metals, its plasma frequencies missed the measured ones by 13% in the median and were mostly too high, most of all in the magnets Fe and FeSn, at 1.7 and 2.6 times the measured."}, "notes": ["BoltzTraP2 interpolated the bands from 1265 irreducible k-points. The sums over the Fermi surface are at 300 K, without spin–orbit coupling. The plasma frequency is Drude's, unscreened. All electrons are taken to have one mean free path λ, which isn't calculated. Correlations that make electrons heavier are left out.", "These are the figures of the magnetic order that is given, and can change much with that order.", "The remaining notes are on the crystal's structure and ground state.", "r²SCAN can give a metal moments that are too large, or that the real one lacks, and can choose the wrong order."], "caution": "Some of these results are doubtful; see the notes after them.", "structure": {"cell": {"a": 14.67, "b": 3.956, "c": 6.97, "beta": 118.26}, "sites": [["Mn", "2a", 0, 0, 0], ["Cr", "2a", 0.2628, 0, 0.3004], ["Nb", "2a", 0.7599, 0, 0.7363], ["Te", "2a", 0.1245, 0, 0.4608], ["Te", "2a", 0.3715, 0, 0.0582], ["Te", "2a", 0.6452, 0, -0.0043], ["Te", "2a", 0.8932, 0, 0.55]], "relaxed_in": "r²SCAN", "starting_structure": "a calculated one from the Open Quantum Materials Database"}, "values": {"plasma_frequency_eV": 0.74, "rms_fermi_velocity_1e5_m_per_s": 1.55, "resistivity_times_mean_free_path_1e-16_ohm_m2": 157, "lowest_plasma_frequency_eV": 0.48, "highest_plasma_frequency_eV": 0.99, "resistivity_times_mean_free_path_along_best_axis_1e-16_ohm_m2": 94.9, "resistivity_times_mean_free_path_along_worst_axis_1e-16_ohm_m2": 305}, "ground_state": {"method": "r²SCAN", "program": "dft", "energy_above_hull_meV_per_atom": 92, "magnetic_order": "antiferromagnetic"}, "notes_on_the_results": {"notes": ["The plasma frequency is 0.99 eV along b, 0.65 at 4° from the normal to the ab plane and 0.48 at 4° from a, with a root mean square of 0.74. On their own k-mesh, these sums have 0.22 states per eV and atom at the Fermi level.", "The resistivity times λ is 94.9 × 10⁻¹⁶ Ω m² along b, 187 at 10° from the normal to the ab plane and 305 at 10° from a, with a harmonic mean of 157.", "In this method it has few carriers, whose number rests on a slight overlap of the bands, so these figures are only rough."]}, "run_times": {"this_property": ["r²SCAN single point with band energies, 9 runs (14 atoms, 320 k-points, spin-polarised): from 88 s (bands at 64 k-points) to 3.8 min (bands at 482 k-points) on 16 vCPUs (AMD EPYC), summing to 25 min.", "BoltzTraP2, band interpolation and Boltzmann transport, 4 runs (14 atoms, 12 bands): from 2 s (198 irreducible k-points) to 9 s (1,265 irreducible k-points) on 4 vCPUs (AMD EPYC), summing to 17 s.", "Together these used 6.7 vCPU-hours."]}}